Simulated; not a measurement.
{"property": "capture of carriers at a defect's level", "host": "tetragonal SrTiO₃", "formula": "SrTiO3", "space_group": "I4/mcm", "defect": "Cr on a site of Ti", "symbol": "Cr_Ti", "level": "(+2/+1)", "series": ["Capture at the levels of Cr_Ti in tetragonal SrTiO₃", "Capture at the (+2/+1) level of Cr_Ti in tetragonal SrTiO₃, alone and with a neighbouring defect", "Capture at the (+2/+1) level of defects on a site of Ti in tetragonal SrTiO₃", "Capture at the (+2/+1) level of Cr on a cation's site, in several hosts"], "method": "Every value is calculated by DFT, and not measured, in our plane-wave PAW DFT code. Each is under its method's name: the screened hybrid HSE06; DD-r²SCAN, which is r²SCAN with a share of 1/ε∞ = 0.177 of unscreened exact exchange; the middle-range hybrid HISS; or plain r²SCAN, whose gap is too narrow. The cell has 130 sites, on r²SCAN's lattice, with one mean-value k-point and smooth cutoffs centred on 510 eV (HSE06 and HISS) and 540 eV (DD-r²SCAN and r²SCAN). Each charge's start came from a search of many sites, shapes and spins in r²SCAN and HSE06. HSE06 relaxed those starts. To find two states that a downhill path joins, one charge's structure is then given the other charge and relaxed. Each method relaxed both states at those spins, and followed each along the line through the minima, with closed shells kept unpolarised. Lower electronic states were searched for at both minima's structures, and not at the other points. The points take a looser SCF tolerance than the default, which moved a test's energy by under 0.2 meV. Where the carrier leaves its orbital on the defect, the difference of the two curves is extended as a straight line. Levels have Kumagai and Oba's correction (Phys. Rev. B 89, 195205), and count from that method's own band edges. The ions beyond the cell are added, as a second vibration that a point charge displaces, to the relaxation energies, Huang–Rhys factors, light, barriers and cross-sections. Cross-sections follow Alkauskas, Yan and Van de Walle (Phys. Rev. B 90, 075202), on each method's anharmonic curves. All take HSE06's electron–phonon coupling with the bands within 26 meV of the edge, uncorrected for the cell's charge, and a point charge's Sommerfeld factor at HSE06's harmonic mean mass. That analysis is by our own code. There is no spin–orbit coupling, dispersion term, vibrational entropy or narrowing of the gap by vibrations.", "lab_check": {"result": "This kind missed most of the marks that were set before it was compared with measurements. Only its levels passed. The figures are HSE06's, mostly for Si, Ge and GaN, and no gate oxide or silicon nitride was checked.", "levels": "Passed in HSE06 and DD-r²SCAN, and missed in the other two. 55 of 57 were found, and missed by 0.13 eV on average (10% of the gap), and by up to 0.67. DD-r²SCAN's missed by 0.13, HISS's by 0.18 and r²SCAN's by 0.28. Differences within a host missed by 0.14 eV, which is 90% of their mean size, though those over 0.2 eV had the right sign in 93% of pairs. The only three in oxides (Ga₂O₃ and ZnO) were all about 0.4 eV too shallow (34 to 71% of their depth). HSE06's gaps of GaN and AlN are 8% too narrow, and the other hybrids' 5 to 16% too wide. Oxides' gaps may be further off.", "relaxation_energies": "Missed. 20 were too large by 0.17 eV on average (53% of the measured mean), as an offset and not a factor, and the other hybrids' were larger still. In GaN about 0.07 eV of that comes from how the measured ones are defined. Changes within a host were good to 28%, and those over 0.1 eV had the right sign in 96% of pairs. Ten phonon energies were 37% too low, largely as they leave out the ions beyond the cell.", "light": "Missed. All 16 energies were too low, by 0.45 eV on average (17%; DD-r²SCAN's missed by 12% and HISS's by 11%) and by up to 1.3 in ZnO, though changes over 0.2 eV within a host all had the right sign. Ten widths in GaN were within 11% on average, but their order was unreliable.", "cross_sections": "Missed badly. 30 of 44 got a value. The 16 that release under three times their relaxation energy were off by a median factor of 10, and by up to 10⁵. The other 14 were off by a median factor of about 6,000, and by up to 10¹⁰ or more, nearly all too low, as were all 7 at attractive centres.", "barriers": "Missed. The cross-sections' own had a value for only 11, which missed by 0.02 eV on average, or as much as their size. Of the 16 classical barriers on the curves, 8 were under 0.1 eV, and the rest were 0.12 to 2.3 eV. So a high barrier or a small cross-section here doesn't show that the real capture is slow."}, "known_error": "A random sample, of 69 levels of 25 defects, was repeated in HSE06 in a cell about twice as large, at one k-point. In gaps over 2 eV the levels moved by 0.3% of the gap on average, the relaxation energies by 1.5% of their mean and the barriers by 5% of theirs. In narrower gaps those were 1.3%, 7% and 27%, the last mostly in a few cases. Cross-sections typically moved under twofold, but at worst by over 10⁵ (in Ge). By the later, fuller set of those repeats, about one in nine distances between the minima, and one in seven Huang–Rhys factors, moved by 10% or more. Searching 26 crossings in all coordinates changed their barriers by about 20% of their mean, and lowered 5 by over 0.1 eV. In a small cell, VASP's HSE06 repeated 172 sums of the two relaxation energies to 0.3% of their mean in the wider gaps, and to 0.5% in the narrower. In one more it ended in another electronic state, and was 55% higher. A barrier that rests on an extended curve is rough. Searching 47 defects again, with three times the random moves, found a state that was over 0.1 eV lower at 5 of their 154 stable charges (3%), all in oxides.", "definitions": "Q is the mass-weighted distance along the straight line from the higher charge's minimum (x = 0) to the lower's (x = 1). A charge's relaxation energy is its energy at the other's structure above its own minimum. Its phonon energy is from the cell's curvature along Q about that minimum, and its Huang–Rhys factor counts the phonons in its relaxation. A barrier on the curves is the least classical energy at which the two states meet, with the carrier at its band's edge. Tunnelling or a crossing off the line can make a real activation energy far lower, and a repulsive centre's field adds to it. Marcus's is (released − λ)²/4λ, for the mean relaxation energy λ, where the two are within twofold. A capture is inverted if it releases more than the final charge's relaxation energy. Light's energies are vertical ones, between the level and that band's edge. They're given where they lie in the gap and both charges keep the carrier on the defect, and don't show that it glows. A width is at half height, for a Gaussian. It takes one vibration along the line for all those in the cell, and so is narrower than they would give wherever soft and stiff ones both take part. A cross-section is for direct capture by many phonons alone, into one final structure, and is the coefficient over √(3kT/m), with the density-of-states mass. It leaves out capture through excited or hydrogen-like states, other vibrations, Auger capture and light, so a real one can be far larger. The carrier is taken to be in its band, though many oxides trap holes by themselves. A host's atom between the sites, with an empty site beside it, has sometimes just swung aside by about 1 Å, with its bonds whole. A small v is a vacancy.", "notes_with_values_in_HSE06_unless_they_name_another_method": ["This host has a very soft polar vibration, so its values depend more than most on the cell and the lattice.", "Some of these results are doubtful; see the notes after them."], "band_gap_eV": {"HSE06": 3.35, "DD-r²SCAN": 3.75, "HISS": 4.06, "r²SCAN": 2.3}, "level_above_valence_band_eV": {"HSE06": 0.58, "DD-r²SCAN": 0.67, "HISS": 0.5, "r²SCAN": 0.45}, "distance_between_the_minima_u½Å": {"HSE06": 2.19, "DD-r²SCAN": 2.02, "HISS": 2.12, "r²SCAN": 2.27}, "longest_move_of_an_atom_Å": {"HSE06": 0.09, "DD-r²SCAN": 0.09, "HISS": 0.09, "r²SCAN": 0.11}, "part_of_each_relaxation_energy_from_ions_beyond_the_cell_eV": 0.31, "states": [{"charge": 2, "net_spin_μB": 0, "structure_in_HSE06": "One Cr lies on a 6-fold site of Ti, with 6 O at 1.66 to 2.17 Å.", "relaxation_energy_eV": {"HSE06": 0.96, "DD-r²SCAN": 0.95, "HISS": 1.07, "r²SCAN": 0.77}, "phonon_energy_meV": {"HSE06": 36, "DD-r²SCAN": 39, "HISS": 40, "r²SCAN": 30}, "Huang_Rhys_factor": {"HSE06": 21.0, "DD-r²SCAN": 20.0, "HISS": 22.0, "r²SCAN": 19.0}}, {"charge": 1, "net_spin_μB": 1, "structure_in_HSE06": "One Cr lies on a 6-fold site of Ti, with 6 O at 1.74 to 2.12 Å.", "relaxation_energy_eV": {"HSE06": 1.0, "DD-r²SCAN": 0.99, "HISS": 1.1, "r²SCAN": 0.84}, "phonon_energy_meV": {"HSE06": 33, "DD-r²SCAN": 36, "HISS": 36, "r²SCAN": 28}, "Huang_Rhys_factor": {"HSE06": 24.0, "DD-r²SCAN": 22.0, "HISS": 25.0, "r²SCAN": 22.0}}], "electron_capture": {"reaction": "Cr_Ti(+2) + e⁻ → Cr_Ti(+1)", "centre": "attractive", "energy_released_eV": {"HSE06": 2.78, "DD-r²SCAN": 3.08, "HISS": 3.56, "r²SCAN": 1.86}, "barrier_rests_on_an_extended_curve_in": "r²SCAN", "Marcus's_barrier_eV": {"HSE06": 0.83, "DD-r²SCAN": 1.14, "HISS": 1.41, "r²SCAN": 0.34}, "emitted_light_eV": {"HSE06": 1.78, "DD-r²SCAN": 2.08, "HISS": 2.46, "r²SCAN": 1.01}, "its_width_at_0_K_eV": {"HSE06": 0.54, "DD-r²SCAN": 0.55, "HISS": 0.58, "r²SCAN": 0.5}, "doubts_on_the_cross_section": "The coupling along the line is very weak, as it is where symmetry forbids it, so other vibrations, or a band just past the edge, may carry the capture. An attractive centre often captures much faster through its hydrogen-like states.", "direct_multiphonon_cross_section_at_300_K_cm²": {"HSE06": "under 1e-24", "DD-r²SCAN": "under 1e-24", "HISS": "under 1e-24", "r²SCAN": 5.6e-21}, "in_HSE06": {"coupling_eV_per_u½Å": 0.0015, "coupling_taken_at": "Cr_Ti(+2)", "Sommerfeld_factor_at_300_K": 1.4}}, "hole_capture": {"reaction": "Cr_Ti(+1) + h⁺ → Cr_Ti(+2)", "centre": "repulsive", "energy_released_eV": {"HSE06": 0.58, "DD-r²SCAN": 0.67, "HISS": 0.5, "r²SCAN": 0.45}, "barrier_on_the_curves_eV": {"HSE06": 0.04, "DD-r²SCAN": 0.02, "HISS": 0.08, "r²SCAN": 0.04}, "Marcus's_barrier_eV": {"HSE06": 0.04, "DD-r²SCAN": 0.02, "HISS": 0.08, "r²SCAN": 0.04}, "absorbed_light_that_frees_the_carrier_eV": {"HSE06": 1.58, "DD-r²SCAN": 1.67, "HISS": 1.6, "r²SCAN": 1.29}, "doubts_on_the_cross_section": "The coupling along the line is very weak, as it is where symmetry forbids it, so other vibrations, or a band just past the edge, may carry the capture.", "direct_multiphonon_cross_section_at_300_K_cm²": {"HSE06": 6.9e-18, "DD-r²SCAN": 1.2e-17, "HISS": 1.4e-18, "r²SCAN": 9.5e-18}, "its_range_among_the_hybrids_in_decades": 0.9, "in_HSE06": {"coupling_eV_per_u½Å": 0.0015, "coupling_taken_at": "Cr_Ti(+2)", "Sommerfeld_factor_at_300_K": 0.77, "coefficient_at_300_K_cm³_per_s": 4.5e-11, "cross_section_cm²": {"150 K": 7.6e-18, "450 K": 6.5e-18}, "its_activation_energy_near_300_K_eV": 0.0}}, "agreement_between_methods": {"the_level_lies": {"in the gap's lower half": "HSE06, DD-r²SCAN, HISS and r²SCAN"}, "the_lower_barrier_on_the_curves_is": {"the hole's": "HSE06, DD-r²SCAN, HISS and r²SCAN"}, "the_electron's_capture_is": {"inverted": "HSE06, DD-r²SCAN, HISS and r²SCAN"}, "the_hole's_capture_is": {"not inverted": "HSE06, DD-r²SCAN, HISS and r²SCAN"}, "range_of_λ_among_the_hybrids_as_percent_of_its_mean": 11}, "atoms_in_HSE06": {"orbital_that_takes_the_carrier": "By Löwdin's projections at x = 0.5 and one k-point, which can make like atoms differ, it has 62% on Cr1 (mostly d), 13% on O1 (mostly p) and 13% on O2 (mostly p), and 1% on the half of the atoms that is furthest from the defect.", "bonds_and_near_distances_that_change_most_Å_from_+2_to_+1": ["Ti1–O2 2.252 → 2.109", "Ti2–O1 2.268 → 2.132", "O2–Cr1 1.658 → 1.779", "Sr2–O1 2.835 → 2.718", "O1–Cr1 1.656 → 1.773", "Sr1–O2 2.907 → 2.797"], "columns": "atom | place at x = 0, in Å from the defect's middle | move to x = 1, in Å | moments at x = 0 and 1, in μB | Bader charges likewise", "nearest_atoms": ["Cr1 | 0.00 0.00 0.00 | -0.04 -0.03 0.04 | 0.00 0.99 | 2.32 2.25", "O1 | -0.09 -0.06 -1.65 | 0.01 0.03 -0.08 | 0.00 0.05 | -1.02 -1.22", "O2 | 1.20 1.13 0.21 | 0.05 0.06 -0.04 | 0.00 0.05 | -1.03 -1.23", "O3 | 0.99 -1.39 0.21 | 0.03 -0.01 -0.02 | 0.00 -0.07 | -1.09 -1.17", "O4 | -1.34 1.06 0.24 | -0.02 0.05 -0.01 | 0.00 -0.07 | -1.09 -1.18", "O5 | -1.56 -1.49 0.10 | -0.01 0.01 -0.03 | 0.00 0.01 | -1.28 -1.30", "O6 | -0.13 -0.15 2.16 | 0.01 0.01 0.00 | 0.00 0.01 | -1.28 -1.30", "Sr1 | 2.75 -0.11 -1.91 | -0.07 0.02 0.05 | 0.00 0.00 | 1.65 1.64", "Sr2 | -0.11 2.77 -1.90 | 0.01 -0.08 0.04 | 0.00 0.00 | 1.65 1.65", "Sr3 | -0.09 2.70 2.10 | 0.01 -0.04 -0.04 | 0.00 0.00 | 1.65 1.65", "Sr4 | 2.69 -0.10 2.12 | -0.04 0.02 -0.05 | 0.00 0.00 | 1.65 1.65", "Sr5 | -2.89 -0.09 -1.85 | 0.05 0.00 0.01 | 0.00 0.00 | 1.65 1.64", "Sr6 | -0.08 -2.90 -1.85 | -0.01 0.05 0.01 | 0.00 0.00 | 1.65 1.65", "Ti1 | 2.72 2.78 0.10 | -0.04 -0.05 -0.02 | 0.00 0.00 | 2.38 2.40", "Ti2 | -0.08 -0.08 -3.92 | 0.01 0.01 0.06 | 0.00 0.00 | 2.38 2.39"]}, "curves_in_HSE06": {"columns": "x | Q in u½Å | the cell's energy in eV above its own minimum, of Cr_Ti(+2) | of Cr_Ti(+1). Brackets mark a point that the curve leaves out, as one charge's electrons are changing their state there or before it, and a dash one that wasn't obtained.", "points": ["-1.66 | -3.64 | 2.624 | 5.720", "-1.26 | -2.76 | 1.423 | 3.965", "-0.86 | -1.88 | 0.623 | 2.577", "-0.45 | -0.98 | 0.158 | 1.497", "0.00 | 0.00 | 0.000 | 0.686", "0.25 | 0.55 | 0.045 | 0.377", "0.50 | 1.09 | 0.173 | 0.164", "0.75 | 1.64 | 0.375 | 0.040", "1.00 | 2.19 | 0.644 | 0.000", "1.46 | 3.21 | 1.295 | 0.132", "2.00 | 4.37 | 2.245 | 0.590", "2.55 | 5.58 | (3.194) | 1.398", "3.12 | 6.84 | – | (2.184)"]}, "host_crystal": {"primitive_cell_Å": ["-5.5178 0.0000 0.0000", "0.0000 -5.5178 0.0000", "2.7589 2.7589 3.9129"], "supercell_matrix": [[-2, 1, 0], [-1, -1, 1], [2, 1, 3]], "nearest_image_Å": 12.3, "means_over_directions_in_r²SCAN": {"optical_permittivity": 5.65, "static_permittivity": 335.0, "mean_longitudinal_optical_phonon_meV": 91}, "masses_of_one_band_and_valley_in_HSE06": {"electron": {"density_of_states": 1.0, "harmonic_mean": 0.59}, "hole": {"density_of_states": 3.2, "harmonic_mean": 1.2}}}, "notes_on_the_results": {"notes_with_values_in_HSE06_unless_they_name_another_method": ["The search for starts, in HSE06 or r²SCAN, met a state a little under its own lowest Cr_Ti(+2), at this charge or another, in which the host had rearranged further or another defect had formed. That state wasn't taken as a start.", "At the other charge's structure Cr_Ti(+2) has a lower electronic state than the one whose values are given: by 0.06 eV in DD-r²SCAN (net spin 2 μB).", "With no defect, this host traps two holes in HSE06 as an O–O bond, and this level is little deeper than that, if at all. ", "In the search for starts, HSE06's perfect cell of this host gained energy by distorting, and a defect's two charges may take unequal parts of that gain."]}, "run_times": ["HSE06 relaxation and search for lower electronic states in our DFT code, 3 runs (130 atoms): 27 to 33 s each on one H100.", "HSE06 in our DFT code: both charges' relaxations, the points of both curves, and the searches for lower electronic states (130 atoms): 210 s on one H100.", "HSE06 relaxation of the perfect supercell, and band edges in the primitive cell, in our DFT code (130 atoms): 22 s on one H100.", "HSE06 electron–phonon couplings with the band edges in our DFT code (130 atoms): 54 s on one H100.", "DD-r²SCAN in our DFT code: both charges' relaxations, the points of both curves, and the searches for lower electronic states (130 atoms): 295 s on one H100.", "DD-r²SCAN relaxation of the perfect supercell, and band edges in the primitive cell, in our DFT code (130 atoms): 32 s on one H100.", "HISS in our DFT code: both charges' relaxations, the points of both curves, and the searches for lower electronic states (130 atoms): 263 s on one H100.", "HISS relaxation of the perfect supercell, and band edges in the primitive cell, in our DFT code (130 atoms): 38 s on one H100.", "r²SCAN in our DFT code: both charges' relaxations, the points of both curves, and the searches for lower electronic states (130 atoms): 1,168 s on 32 vCPUs (AMD EPYC 9755).", "r²SCAN relaxation of the perfect supercell, and band edges in the primitive cell, in our DFT code (130 atoms): 18 s on 32 vCPUs (Intel Xeon)."]}